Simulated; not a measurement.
{"title": "On fluorinated α-Al₂O₃(0001), with 10.2 F per nm², one Al atom takes 1 NMe₃", "sort": "ligand addition", "process": "A model of a step in thermal atomic layer etching. Materials and reagents are varied systematically, so this pair needn't be a known or workable etch.", "surface": "fluorinated α-Al₂O₃(0001), with 10.2 F per nm². The reacting atom is one of the top Al atoms, chosen for its bonds to F. As prepared it has 2 O and 2 F as neighbours, of which 1 F is terminal. But the starting surface here is a rebuilt form that a search found, 0.97 eV below the prepared one in r²SCAN+rVV10, in which the Al atom has moved 5.5 Å and has 3 F and 3 O as neighbours.", "notation": "Each energy is that of its equation's right side less the left, so it's negative where energy is released. What isn't in square brackets is a gas. NMe₃ is trimethylamine.", "series": [{"series": "On fluorides and fluorinated surfaces, a metal atom takes 1 NMe₃", "what_changes": "the surface", "here": "fluorinated α-Al₂O₃(0001), with 10.2 F per nm²"}, {"series": "On fluorinated α-Al₂O₃(0001), with 10.2 F per nm², one Al atom takes 1 of a neutral base", "what_changes": "the ligand", "here": "NMe₃"}, {"series": "On fluorinated α-Al₂O₃(0001), with 10.2 F per nm², one Al atom takes one NMe₃ after another", "what_changes": "their number", "here": 1}], "method": {"slab": "The slab was cut from the bulk crystal, with 4 Al–O₃–Al layers, of which the lowest is held. Some of the top layer's O were each exchanged for two F, at places that were sought with the learned potential PET-MAD and ranked in r²SCAN+rVV10. Its back has the same ending, which is held too. For this record DFT relaxed all but the 42 held atoms of the slab's 154 (Al₅₆O₇₀F₂₈), in a periodic cell of 12.58 by 12.58 Å at 120° (1.37 nm²) that is 30 Å high.", "dft": "Plane-wave PAW DFT in our DFT code, with a cutoff of 570 eV (around which the plane waves fade out), the Γ point alone, Gaussian smearing of 0.02 eV and a dipole correction. Each gas is one molecule in a box, at the same cutoff. Structures were converged on r²SCAN+rVV10's own forces, to 0.03 eV/Å unless a doubt says otherwise, by our optimiser, in which a learned potential only chooses the next point. Each energy is then a single point with a search for lower electronic states, magnetic ones included. The values in HSE06-D3(BJ), rev-vdW-DF2, RPBE and ωB97M-V are such single points on r²SCAN+rVV10's structures, and not those methods' own minima or saddles. RPBE has no dispersion term, so can put a state that dispersion binds, as it does a large adsorbed molecule, far too high.", "search": "Each changed surface was searched with the potential PET-MAD-S 1.6, learned from r²SCAN without spin, with D3(BJ) added, in 576 to 672 relaxations from random starts, short hot dynamics, ligands placed anew and hops of anions. Only forms in which every ligand is whole and bonded to the reacting atom, and no other metal atom has moved by over 1.6 Å, were counted. Those counts include a deeper search, from new starts and with more moves of anions, for the starting surface, the surface with 1 NMe₃ on its Al atom and the surface without its Al atom and 3 F. The prepared surface stays the start unless DFT puts another form over 0.1 eV lower. A further search began from a form of the state before that DFT had relaxed. The vacancy was also searched without the limit on moves, which found nothing over 0.1 eV below the given form. More starts were then made from these states' forms and their relatives' (with other ligands, or more or fewer, on this slab or a like one), and most were first relaxed and ranked with a second learned potential. Such a start led DFT to the given form of [the starting surface] and [the surface without its Al atom and 3 F]. This record's counts and times leave out that ranking, and the starts that weren't kept. Molecules' shapes and spins were searched with the learned potential OrbMol-v2. DFT relaxed the lowest one or few of each, and its own lowest is given. A lower form may exist."}, "known_errors": ["This sort of step hasn't been checked against measurements on surfaces.", "A search with twice the effort and another seed led DFT to a form of one of the changed surfaces over 0.1 eV lower in 11 of 46 repeated cases (by up to 1.33 eV). Those repeats were made without any deeper search. On halides, slabs with 1.5 to 2.1 times the atoms changed 12 cases' energies by 0.076 eV on average (2.1% of their mean size), and by at most 0.22. VASP, on the same structures and where it found the same total moments, changed 26 cases' energies by 0.035 eV on average (1.3% of their mean size), and by at most 0.18. A finer k-mesh changed 24 cases' energies by 0.007 eV on average (0.2% of their mean size), and by at most 0.08.", "With two or more ligands on the atom, one search alone can miss a far lower form. ", "Molecules and crystals passed our check of the changes between like cases, against measured or tabulated enthalpies, which include the vibrations that these energies lack. r²SCAN+rVV10's mean errors, with their shares of the enthalpies' mean size, were 0.17 eV (5%) for 19 sublimations of halides, 0.10 eV (9%) for 13 gaseous dimers and adducts, 0.31 eV (33%) for 9 gas reactions that each exchange two to four F for Cl (half of it from InF₃ alone) and 0.33 eV (35%) for 4 reactions that form gaseous acetylacetonates. In the first two groups its values mostly lie above the enthalpies. On r²SCAN+rVV10's structures the four shares were 4, 8, 50 and 52% in HSE06-D3(BJ); 11, 10, 39 and 46% in rev-vdW-DF2; 43, 42, 41 and 53% in RPBE; 4, 5, 35 and 24% in ωB97M-V.", "Energies are electronic ones, extrapolated to no smearing, with no zero-point, thermal or entropy terms and no spin–orbit coupling. They hold for this slab and coverage, and the slab's size wasn't varied for this case.", "These are differences between minima. No barrier was calculated, nor any decomposition of the ligands, and each gas is the one written molecule, though some would condense or form larger ones."], "values": [{"quantity": "energy to take up the last ligand", "definition": "[the starting surface] + NMe₃ → [the surface with 1 NMe₃ on its Al atom]", "eV": {"r²SCAN+rVV10": -1.63, "HSE06-D3(BJ)": -1.6, "rev-vdW-DF2": -1.46, "RPBE": -0.64, "ωB97M-V": -1.64}, "agreement": "The 4 methods with dispersion agree on the sign, and span 0.18 eV, or 11% of r²SCAN+rVV10's value. RPBE, without dispersion, has the same sign as r²SCAN+rVV10."}, {"quantity": "energy for the atom to leave with its ligands", "definition": "[the surface with 1 NMe₃ on its Al atom] → [the surface without its Al atom and 3 F] + AlF₃(NMe₃)", "eV": {"r²SCAN+rVV10": 3.96, "HSE06-D3(BJ)": 3.88, "rev-vdW-DF2": 3.45, "RPBE": 1.99, "ωB97M-V": 3.88}, "agreement": "The 4 methods with dispersion agree on the sign, and span 0.51 eV, or 13% of r²SCAN+rVV10's value. RPBE, without dispersion, has the same sign as r²SCAN+rVV10."}, {"quantity": "energy for the atom to leave as its plain halide", "definition": "[the starting surface] → [the surface without its Al atom and 3 F] + AlF₃", "eV": {"r²SCAN+rVV10": 4.46, "HSE06-D3(BJ)": 4.29, "rev-vdW-DF2": 3.89, "RPBE": 2.86, "ωB97M-V": 4.3}, "agreement": "The 4 methods with dispersion agree on the sign, and span 0.57 eV, or 13% of r²SCAN+rVV10's value. RPBE, without dispersion, has the same sign as r²SCAN+rVV10."}, {"quantity": "energy of the whole removal from this site", "definition": "[the starting surface] + NMe₃ → [the surface without its Al atom and 3 F] + AlF₃(NMe₃)", "eV": {"r²SCAN+rVV10": 2.33, "HSE06-D3(BJ)": 2.28, "rev-vdW-DF2": 1.99, "RPBE": 1.36, "ωB97M-V": 2.24}, "agreement": "The 4 methods with dispersion agree on the sign, and span 0.34 eV, or 15% of r²SCAN+rVV10's value. RPBE, without dispersion, has the same sign as r²SCAN+rVV10."}], "notes": ["In the search for the surface with 1 NMe₃ on its Al atom, the learned potential met a form 0.46 eV below its own lowest, in which a ligand was no longer bonded to the reacting atom, and which DFT didn't calculate. That form was passed over, so the state may be metastable.", "With 1 NMe₃, 1 of the surface's own F has gone to a new site, and that state's energy includes this, on which the methods can differ much."], "states": {"about": "All of these are r²SCAN+rVV10's, unless a key names another method. An atom's number is its place in the cell, and a bonded neighbour is any atom within about 1.3 times the sum of the covalent radii. A slab's gap and edges are those of the whole thin slab at its k-points, surface states and underside included, so they aren't the material's own. Where a molecule has no bound empty level, its LUMO is a state of its box. The dipole is the whole cell's, and is positive where its positive end is on top. Numbers differ from state to state. Positions are those of the reacting atom, its ligands and their bonded neighbours, or of the atoms around a vacancy, with the vacuum along +z.", "each": [{"state": "the starting surface", "formula": "Al₅₆O₇₀F₂₈", "other_starts_relaxed_by_dft_lie_higher_by_eV": [0.2, 0.27, 0.4, 0.97], "bonded_neighbours_Å": {"Al144": "F136 1.73, F149 1.85, F150 1.91, O127 1.89, O125 1.92, O121 1.93"}, "bonds_that_tie_it_to_the_surface_Å": {"Al144": [1.73, 1.85, 1.89, 1.91, 1.92, 1.93]}, "bader_charges_e": {"Al144": 2.62}, "gap_eV": {"r²SCAN+rVV10": 5.84, "HSE06-D3(BJ)": 6.89}, "band_edges_from_the_vacuum_eV": {"r²SCAN+rVV10": {"highest_filled": -8.89, "lowest_empty": -3.05}, "HSE06-D3(BJ)": {"highest_filled": -9.8, "lowest_empty": -2.9}}, "dipole_e_Å": 0.89, "positions_Å": "O121 10.51 3.51 14.92; O125 9.64 1.13 14.73; O127 12.09 1.51 14.76; F136 9.49 2.67 16.96; Al144 10.77 1.96 16.04; F149 10.54 0.27 16.77; F150 12.40 2.51 16.88"}, {"state": "the surface with 1 NMe₃ on its Al atom", "formula": "Al₅₆C₃H₉NO₇₀F₂₈", "other_starts_relaxed_by_dft_lie_higher_by_eV": [0.86, 0.98, 1.02, 1.27], "bonded_neighbours_Å": {"Al144": "F153 1.79, F152 1.94, O127 1.86, O121 1.97, O125 1.98, N155 2.04"}, "bonds_that_tie_it_to_the_surface_Å": {"Al144": [1.79, 1.86, 1.94, 1.97, 1.98]}, "ligands'_bonds_to_metal_atoms_Å": ["NMe₃: N155–Al144 2.04"], "rise_from_its_starting_place_Å": 0.14, "bader_charges_e": {"Al144": 2.59, "N155": -1.22, "sum over the ligands": 0.08}, "gap_eV": {"r²SCAN+rVV10": 6.34, "HSE06-D3(BJ)": 7.42}, "band_edges_from_the_vacuum_eV": {"r²SCAN+rVV10": {"highest_filled": -8.02, "lowest_empty": -1.67}, "HSE06-D3(BJ)": {"highest_filled": -8.91, "lowest_empty": -1.49}}, "dipole_e_Å": 1.63, "positions_Å": "O121 10.55 3.46 14.95; O125 9.69 1.13 14.69; O127 12.25 1.35 15.27; Al144 10.73 1.93 16.18; F152 10.28 0.16 16.83; F153 9.14 2.51 16.75; N155 11.50 2.55 17.97; C156 10.52 3.24 18.86; C157 11.96 1.36 18.76; C158 12.60 3.53 17.77; H159 9.68 2.58 19.07; H160 10.15 4.15 18.39; H161 11.03 3.48 19.79; H162 11.08 0.84 19.13; H163 12.57 1.70 19.60; H164 12.56 0.68 18.16; H165 13.38 3.16 17.11; H166 13.05 3.78 18.73; H167 12.17 4.44 17.33"}, {"state": "NMe₃", "formula": "C₃H₉N", "bader_charges_e": {"N1": -1.03}}, {"state": "the surface without its Al atom and 3 F", "formula": "Al₅₅O₇₀F₂₅", "other_starts_relaxed_by_dft_lie_higher_by_eV": [0.55, 0.56, 0.66, 0.76, 0.76, 0.93], "bonded_neighbours_Å": {"O125": "Al143 1.69, Al119 1.81, Al106 1.92", "O127": "Al144 1.74, Al113 1.78, Al106 1.87", "O121": "Al141 1.74, Al117 1.78, Al106 1.86", "Al141": "F147 1.64, F134 1.88, O133 1.74, O121 1.74", "Al143": "O125 1.69, O120 1.70, O129 1.71", "F148": "Al144 1.64", "Al119": "O133 1.77, O125 1.81, O88 1.90, O101 1.94, O98 2.00, F136 1.81", "F136": "Al119 1.81, Al110 1.83"}, "gap_eV": {"r²SCAN+rVV10": 5.66, "HSE06-D3(BJ)": 6.65}, "dipole_e_Å": 0.97, "positions_Å": "Al119 8.04 1.61 13.92; O121 10.47 3.60 14.77; O125 9.54 1.13 14.81; O127 12.18 1.55 14.78; F136 6.96 0.37 14.67; Al141 8.96 3.99 15.53; Al143 9.84 -0.53 15.00; F148 13.44 2.67 17.14"}, {"state": "AlF₃(NMe₃)", "formula": "AlC₃H₉NF₃", "bonded_neighbours_Å": {"Al1": "F3 1.66, F4 1.66, F2 1.66, N5 1.98"}, "bader_charges_e": {"Al1": 2.59, "F2": -0.88, "F3": -0.88, "F4": -0.88, "N5": -1.21}, "homo_lumo_gap_eV": {"r²SCAN+rVV10": 7.88, "HSE06-D3(BJ)": 8.35}, "positions_Å": "Al1 8.38 9.76 8.84; F2 9.58 9.20 9.85; F3 6.91 10.06 9.56; F4 8.85 10.83 7.67; N5 7.98 8.15 7.77; C6 7.53 7.06 8.67; C7 9.20 7.73 7.05; C8 6.90 8.47 6.80; H9 7.30 6.16 8.10; H10 8.32 6.85 9.39; H11 6.64 7.39 9.21; H12 9.00 6.84 6.45; H13 9.52 8.55 6.40; H14 9.98 7.52 7.77; H15 6.67 7.59 6.20; H16 7.24 9.28 6.16; H17 6.02 8.79 7.35"}, {"state": "AlF₃", "formula": "AlF₃", "bonded_neighbours_Å": {"Al1": "F4 1.63, F3 1.63, F2 1.63"}, "bader_charges_e": {"Al1": 2.6, "F4": -0.87}}]}, "run_times": ["r²SCAN+rVV10 relaxation in our DFT code, with the learned potential PET-MAD choosing the steps, 27 runs (150 to 167 atoms): 61 to 509 s each on 16 vCPUs (AMD EPYC, AMD EPYC 9755, Intel Xeon, Intel Xeon 6975P-C).", "r²SCAN+rVV10 single point in our DFT code, with a search for lower electronic states, 26 runs (150 to 167 atoms): 54 to 229 s each on 16 vCPUs (AMD EPYC, AMD EPYC 9755, Intel Xeon, Intel Xeon 6975P-C).", "search for low forms with the learned potential PET-MAD and D3(BJ), 9 runs (150 to 167 atoms): 860 to 7,473 s each on 16 vCPUs (AMD EPYC, Intel Xeon).", "search for low forms with the learned potential PET-MAD and D3(BJ), 2 runs (154 atoms): 2,964 to 3,187 s each on 32 vCPUs (AMD EPYC, Intel Xeon).", "rev-vdW-DF2 single point in our DFT code, with a search for lower electronic states, 4 runs (150 to 167 atoms): 95 to 110 s each on 16 vCPUs (AMD EPYC 9755, Intel Xeon).", "RPBE single point in our DFT code, with a search for lower electronic states, 4 runs (150 to 167 atoms): 46 to 79 s each on 16 vCPUs (AMD EPYC, AMD EPYC 9755).", "HSE06-D3(BJ) single point in our DFT code, with a search for lower electronic states, 4 runs (150 to 167 atoms): 13 to 21 s each on one H100.", "ωB97M-V single point in our DFT code, with a search for lower electronic states, 4 runs (150 to 167 atoms): 32 to 36 s each on one H100.", "search for a molecule's low forms with the learned potential OrbMol-v2, 3 runs (4 to 17 atoms): 15 to 41 s each on 8 vCPUs (AMD EPYC).", "r²SCAN+rVV10 relaxation of a molecule in our DFT code, with the learned potential OrbMol-v2 choosing the steps, 3 runs (4 to 17 atoms): 13 to 38 s each on 16 vCPUs (AMD EPYC, Intel Xeon).", "r²SCAN+rVV10 single point of a molecule in our DFT code, with a search for lower electronic states, 3 runs (4 to 17 atoms): 29 to 72 s each on 8 vCPUs (AMD EPYC).", "rev-vdW-DF2 single point of a molecule in our DFT code, with a search for lower electronic states, 3 runs (4 to 17 atoms): 18 to 60 s each on 8 vCPUs (AMD EPYC, Intel Xeon).", "RPBE single point of a molecule in our DFT code, with a search for lower electronic states, 3 runs (4 to 17 atoms): 10 to 36 s each on 8 vCPUs (AMD EPYC, Intel Xeon).", "HSE06-D3(BJ) single point of a molecule in our DFT code, with a search for lower electronic states, 2 runs (4 to 13 atoms): 20 to 30 s each on 8 vCPUs (AMD EPYC).", "ωB97M-V single point of a molecule in our DFT code, with a search for lower electronic states, 2 runs (4 to 13 atoms): 63 to 89 s each on 8 vCPUs (AMD EPYC).", "HSE06-D3(BJ) single point of a molecule in our DFT code, with a search for lower electronic states (17 atoms): 10 s on one H100.", "ωB97M-V single point of a molecule in our DFT code, with a search for lower electronic states (17 atoms): 15 s on one H100."]}